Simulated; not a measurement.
{"formula": "Ba2LaRh", "space_group": "P4/nmm", "property": "electric field gradients and quadrupole couplings", "method": {"name": "r²SCAN", "program": "dft", "known_error": "These runs use the DFT code's usual PAW data, as the ground state did."}, "notes": ["The gradients are for atoms at rest. Vzz is the tensor's principal value of largest size. A coupling is the size of eQVzz/h, for the isotope's tabulated quadrupole moment Q (Stone, IAEA, INDC(NDS)-0833, 2021). A site's number counts its element's sites in the structure's order.", "The gradients are those of the magnetic state, whose order, uneven filling of the orbitals or slight distortion can give a site a gradient or an asymmetry that the structure's symmetry forbids. Where it makes a site's atoms differ, the largest is given. An NQR line leaves out the hyperfine field of that order, which would split it.", "The remaining notes are on the crystal's structure and ground state.", "r²SCAN can give a metal moments that are too large, or that the real one lacks, and can choose the wrong order."], "caution": "Some of these results are doubtful; see the notes after them.", "structure": {"origin_choice": 2, "cell": {"a": 4.191, "c": 19.819}, "sites": [["Ba", "2c", 0.25, 0.25, 0.0887], ["Ba", "2c", 0.25, 0.25, 0.7268], ["La", "2c", 0.25, 0.25, 0.4331], ["Rh", "2c", 0.25, 0.25, 0.5802]], "relaxed_in": "r²SCAN", "starting_structure": "a calculated one from the Alexandria database"}, "values": {"sites": {"Ba1": {"Vzz_1e21_V_per_m2": -5.59, "asymmetry": 0.0, "isotope": "137Ba", "quadrupole_coupling_size_MHz": 31.9, "highest_NQR_line_MHz": 16.0}, "Ba2": {"Vzz_1e21_V_per_m2": -3.07, "asymmetry": 0.0, "isotope": "137Ba", "quadrupole_coupling_size_MHz": 17.5, "highest_NQR_line_MHz": 8.76}, "La": {"Vzz_1e21_V_per_m2": 4.83, "asymmetry": 0.0, "Vzz_axis": "along c (towards a neighbouring Rh)", "isotope": "139La", "quadrupole_coupling_size_MHz": 24.0, "highest_NQR_line_MHz": 5.15}, "Rh": {"Vzz_1e21_V_per_m2": 3.5, "asymmetry": 0.0}}}, "ground_state": {"method": "r²SCAN", "program": "dft", "energy_above_hull_meV_per_atom": null, "magnetic_order": "ferromagnetic", "kind_of_order_is_decided_in_this_method": false}, "notes_on_the_results": {"notes": ["At Ba1, Ba2 and Rh, a coarser mesh of k-points may change the gradient by up to a quarter, or by 0.04 × 10²¹ V/m² where it is small.", "The remaining notes are on the crystal's structure and ground state.", "The magnetic order is undecided, since a rougher run with opposed spins, which are slight within the atomic spheres, ended near or below parallel spins and wasn't followed up.", "We don't give the energy above the hull, which is in doubt."]}, "run_times": {"this_property": ["r²SCAN single point with electric field gradients (8 atoms, 1,176 k-points, spin-polarised): 4.0 min on 16 vCPUs (Intel Xeon).", "r²SCAN single point with electric field gradients on a coarser k-mesh as a check (8 atoms, 576 k-points, spin-polarised): 4.5 min on 4 vCPUs (Intel Xeon).", "Together these used 83 vCPU-minutes."]}}